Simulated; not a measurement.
{"series": "Fe on In's site in InP, at each charge, as a scatterer of heat", "what_changes": "the charge", "about": "These values are gathered from the members' own records, and the series may have further members that aren't given here. A pair of members is compared in the methods that have both. The methods disagree on it if two put it in opposite orders, each by more than any stated margin, and it's otherwise too close to tell if one is within that margin. Signs are counted likewise. A percentage is null where the mean size is within the margin. Agreement between methods doesn't show that they're right.", "quantities": [{"quantity": "the thermal resistivity that 1e20 defects per cm³ add at 300 K, in m K/kW", "methods_and_checks": ["Each value is from VASP's force constants in that method, our T-matrix for one defect, and phono3py's Boltzmann equation, with our own sum over the three lowest branches. HSE06 and PBEsol take part of their force constants from r²SCAN, so the three aren't independent. Scattering by free carriers is left out, and for dopants that give them the measured added resistivity is typically four times r²SCAN's. For other impurities r²SCAN's is typically off by a factor of 1.6, either way. Both missed our pass mark of 1.5. Defects nearly always lower the conductivity, so the tally of signs says little here."], "members": [{"member": "a charge of 0", "r²SCAN": 11.7, "HSE06": 10.4, "PBEsol": 14.8}, {"member": "a charge of −1", "r²SCAN": 12.2}]}, {"quantity": "the fall in the conductivity, as a mean over directions, at 300 K with 1e20 defects per cm³, in per cent", "methods_and_checks": ["Each value is from VASP's force constants in that method, our T-matrix for one defect, and phono3py's Boltzmann equation, with our own sum over the three lowest branches. HSE06 and PBEsol take part of their force constants from r²SCAN, so the three aren't independent. Scattering by free carriers is left out, and for dopants that give them the measured added resistivity is typically four times r²SCAN's. For other impurities r²SCAN's is typically off by a factor of 1.6, either way. Both missed our pass mark of 1.5. Defects nearly always lower the conductivity, so the tally of signs says little here."], "members": [{"member": "a charge of 0", "r²SCAN": 42.6, "HSE06": 42.3, "PBEsol": 43.7}, {"member": "a charge of −1", "r²SCAN": 43.6}]}, {"quantity": "the guest's mean stiffness against being moved alone, as a change in per cent from that of the atom that it replaces", "methods_and_checks": ["Each value is from VASP's force constants in that method, our T-matrix for one defect, and phono3py's Boltzmann equation, with our own sum over the three lowest branches. HSE06 and PBEsol take part of their force constants from r²SCAN, so the three aren't independent. Scattering by free carriers is left out, and for dopants that give them the measured added resistivity is typically four times r²SCAN's. For other impurities r²SCAN's is typically off by a factor of 1.6, either way. Both missed our pass mark of 1.5."], "members": [{"member": "a charge of 0", "r²SCAN": -7.0, "HSE06": -10.0, "PBEsol": 0.0}, {"member": "a charge of −1", "r²SCAN": -17.0}]}]}